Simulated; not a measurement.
{"formula": "Ca3Pt4Ga2", "space_group": "C2/m", "property": "plasma frequency and Fermi velocity", "method": {"name": "r²SCAN", "program": "The DFT code and BoltzTraP2 26.3.1", "known_error": "In our tests on 28 metals, its plasma frequencies missed the measured ones by 13% in the median and were mostly too high, most of all in the magnets Fe and FeSn, at 1.7 and 2.6 times the measured."}, "notes": ["BoltzTraP2 interpolated the bands from 2393 irreducible k-points. The sums over the Fermi surface are at 300 K, without spin–orbit coupling. The plasma frequency is Drude's, unscreened. All electrons are taken to have one mean free path λ, which isn't calculated. Correlations that make electrons heavier are left out."], "structure": {"cell": {"a": 10.442, "b": 4.25, "c": 8.654, "beta": 100.81}, "sites": [["Ca", "2a", 0, 0, 0], ["Ca", "4i", 0.3825, 0, 0.6165], ["Pt", "4i", 0.0949, 0, 0.6309], ["Pt", "4i", 0.2757, 0, 0.9107], ["Ga", "4i", 0.3114, 0, 0.2213]], "relaxed_in": "r²SCAN", "starting_structure": "a calculated one from the Alexandria database"}, "values": {"plasma_frequency_eV": 4.17, "rms_fermi_velocity_1e5_m_per_s": 5.94, "resistivity_times_mean_free_path_1e-16_ohm_m2": 18.4, "lowest_plasma_frequency_eV": 2.22, "highest_plasma_frequency_eV": 5.92, "resistivity_times_mean_free_path_along_best_axis_1e-16_ohm_m2": 10.2, "resistivity_times_mean_free_path_along_worst_axis_1e-16_ohm_m2": 48.0}, "ground_state": {"method": "r²SCAN", "program": "dft", "energy_above_hull_meV_per_atom": 64, "magnetic_order": "none"}, "notes_on_the_results": {"notes": ["The plasma frequency is 5.92 eV along b, 3.50 at 23° from [101] and 2.22 at 12° from [10−1], with a root mean square of 4.17. On their own k-mesh, these sums have 0.40 states per eV and atom at the Fermi level.", "The resistivity times λ is 10.2 × 10⁻¹⁶ Ω m² along b, 22.4 at 22° from [101] and 48.0 at 12° from [10−1], with a harmonic mean of 18.4."]}, "run_times": {"this_property": ["r²SCAN single point with band energies, 8 runs (9 atoms, 240 k-points): from 9 s (bands at 128 k-points) to 31 s (bands at 853 k-points) on 16 vCPUs (AMD EPYC), summing to 2.9 min.", "BoltzTraP2, band interpolation and Boltzmann transport, 4 runs (9 atoms, 6 bands): from 4 s (128 irreducible k-points) to 28 s (2,393 irreducible k-points) on 4 vCPUs (AMD EPYC), summing to 44 s.", "Together these used 49 vCPU-minutes."]}}